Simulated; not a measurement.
{"formula": "TiFe12", "space_group": "I4/mmm", "property": "plasma frequency and Fermi velocity", "method": {"name": "r²SCAN", "program": "The DFT code and BoltzTraP2 26.3.1", "known_error": "In our tests on 28 metals, its plasma frequencies missed the measured ones by 13% in the median and were mostly too high, most of all in the magnets Fe and FeSn, at 1.7 and 2.6 times the measured."}, "notes": ["BoltzTraP2 interpolated the bands from 351 irreducible k-points. The sums over the Fermi surface are at 300 K, without spin–orbit coupling. The plasma frequency is Drude's, unscreened. All electrons are taken to have one mean free path λ, which isn't calculated. Correlations that make electrons heavier are left out.", "These are the figures of the magnetic order that is given, and can change much with that order.", "The remaining notes are on the crystal's structure and ground state.", "r²SCAN puts the magnetic metals Cr, Fe and Co too low in energy beside many of their compounds, so one that has been made can seem unstable, most of all where that element is among its competing phases.", "r²SCAN can give a metal moments that are too large, or that the real one lacks, and can choose the wrong order."], "values": {"plasma_frequency_eV": 4.04, "rms_fermi_velocity_1e5_m_per_s": 3.86, "resistivity_times_mean_free_path_1e-16_ohm_m2": 15.2, "lowest_plasma_frequency_eV": 3.94, "highest_plasma_frequency_eV": 4.21, "resistivity_times_mean_free_path_along_best_axis_1e-16_ohm_m2": 12.8, "resistivity_times_mean_free_path_along_worst_axis_1e-16_ohm_m2": 16.8, "spin_polarisation_of_current_percent": 69}, "structure": {"cell": {"a": 8.321, "c": 4.727}, "sites": [["Ti", "2a", 0, 0, 0], ["Fe", "8f", 0.25, 0.25, 0.25], ["Fe", "8i", 0.3557, 0, 0], ["Fe", "8j", 0.2868, 0.5, 0]], "relaxed_in": "r²SCAN", "starting_structure": "a guess, made by putting other elements into a structure that a learned potential had relaxed, and scaling its cell"}, "ground_state": {"method": "r²SCAN", "program": "dft", "energy_above_hull_meV_per_atom": 111, "magnetic_order": "ferrimagnetic"}, "notes_on_the_results": {"notes": ["The plasma frequency is 3.94 eV in the ab plane and 4.21 along c, with a root mean square of 4.04.", "The resistivity times λ is 16.8 × 10⁻¹⁶ Ω m² in the ab plane and 12.8 along c, with a harmonic mean of 15.2.", "The mean plasma frequency is 3.71 eV for the majority spin and 1.59 eV for the minority spin, which add in squares. In these sums the two spins have 0.15 and 0.38 states per eV and atom, with root-mean-square velocities of 6.64 and 1.80 × 10⁵ m/s. With one relaxation time, the current's spin polarisation is 69%, in favour of the majority spin."]}, "run_times": {"this_property": ["r²SCAN single point with band energies, 8 runs (13 atoms, 648 k-points, spin-polarised): from 12 s (bands at 60 k-points) to 58 s (bands at 175 k-points) on 16 vCPUs, summing to 4.0 min.", "BoltzTraP2, band interpolation and Boltzmann transport, 3 runs (13 atoms): from 8 s (15 bands, 60 irreducible k-points) to 15 s (15 bands, 351 irreducible k-points) on 4 vCPUs (AMD EPYC), summing to 32 s.", "Together these used 65 vCPU-minutes."]}}